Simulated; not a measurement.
{"formula": "LiI", "space_group": "P6_3/mmc", "property": "Bader charges", "method": {"name": "r²SCAN+rVV10, with Bader's analysis of the density", "program": "our DFT code", "known_error": "In our tests on over 100 crystals, our DFT code's and VASP's mean charges of an element differed by 0.01 e in the median, and by about 0.3 e at most, in perchlorates, where our DFT code's match a calculation with all the electrons."}, "notes": ["A Bader charge is not an oxidation state: in a salt it's usually smaller, and in an alloy it also counts how the atoms share the space.", "Our own script averages the atoms' charges, and gives any maximum of the density on a bond between two like atoms of a non-metal or metalloid to those atoms.", "The values leave out spin–orbit coupling.", "The remaining notes are on the crystal's structure and ground state.", "The gap of a halide in r²SCAN+rVV10 is typically 25 to 35% too narrow, by our tests.", "With spin–orbit coupling a gap in r²SCAN+rVV10 is usually too narrow, so it needn't be nearer the real one than the gap without."], "structure": {"cell": {"a": 4.195, "c": 6.93}, "sites": [["Li", "2a", 0, 0, 0], ["I", "2c", "1/3", "2/3", 0.25]], "relaxed_in": "r²SCAN+rVV10", "starting_structure": "a calculated one from the Materials Project"}, "values": {"mean_charges_e": {"Li": 0.91, "I": -0.91}, "mean_basin_volumes_Å3": {"Li": 4.1, "I": 48.7}}, "ground_state": {"method": "r²SCAN+rVV10", "program": "our DFT code", "energy_above_hull_meV_per_atom": 0, "magnetic_order": "none"}, "run_times": {"this_property": ["Our DFT code, r²SCAN+rVV10 single point with Bader charges (4 atoms, 486 k-points): 7 s on 4 vCPUs (AMD EPYC)."]}}